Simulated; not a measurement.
{"formula": "InGa3Sb4", "space_group": "P-43m", "property": "a calculation that gave no result", "of": {"calculation": "a search for hops in a learned potential", "settings": {"ion": "Sb", "by": "interstitial"}}, "method": {"name": "a search for hops in a learned potential, for the crystal as relaxed in r²SCAN+rVV10", "program": "UPET 0.3.1, and the DFT code"}, "notes": ["The remaining notes are on the crystal's structure and ground state.", "With spin–orbit coupling a gap in r²SCAN+rVV10 is usually too narrow, so it needn't be nearer the real one than the gap without."], "caution": "The crystal's structure or ground state is in some doubt; see the notes after the results.", "structure": {"cell": {"a": 6.211}, "sites": [["In", "1a", 0, 0, 0], ["Ga", "3c", 0, 0.5, 0.5], ["Sb", "4e", 0.2583, 0.2583, 0.2583]], "relaxed_in": "r²SCAN+rVV10", "starting_structure": "an ordered model of a disordered alloy, made by putting other elements into a structure from the Materials Project or the Crystallography Open Database and relaxing it with the learned potential PET-OMat"}, "ground_state": {"method": "r²SCAN+rVV10", "program": "dft", "energy_above_hull_meV_per_atom": 14, "magnetic_order": "none"}, "notes_on_the_results": {"notes": ["No barrier is given for interstitial Sb, since the learned potential PET-MAD lets the extra Sb bond to another, as a neutral atom would and an ion wouldn't, so it may have missed the ion's own hops. So DFT had no sound path to calculate. The search ran in the learned potential PET-MAD, in a supercell of 64 atoms that repeats every 12.4 Å, with the crystal's lattice held. The interstitial and its saddles were then relaxed again in a cell of 256 atoms (21.5 Å), whose energies are given. The potential has no notion of charge. The interstitial can rest in several forms. Form A is a pair of Sb atoms 2.77 Å apart that share one Sb site. Form B, which is 0.07 eV lower, is at (0.19, 0.37, 0.63), with 1 Ga at 2.50 Å and 2 Sb at 2.78 Å (1 atom of Ga has moved 1.1 Å). Form C, which is 0.49 eV higher, is a pair of Sb atoms 2.76 Å apart that share one Sb site. Form D, which is 0.50 eV higher, is at (0.00, 0.00, 0.50), with 4 Sb at 2.92 Å, 4 Ga at 3.17 Å and 2 In at 3.19 Å. Energies are counted from the interstitial's lowest form. The interstitial's lowest hops are one from form B to form A, in which 2 atoms move together, by 1.99 and 1.55 Å, with its saddle at 0.51 eV; one from form A to form A, in which 3 atoms move together, by 1.62, 1.55 and 1.55 Å, at 0.62 eV; one from form B to form C, in which 2 atoms move together, by 1.68 and 1.62 Å, at 0.67 eV; one from form B to form B, of 1.63 Å along ⟨110⟩, at 0.68 eV; one from form A to form D, in which 2 atoms move together, by 1.55 and 1.22 Å, at 0.70 eV. Of 21 candidate hops, 10 were followed to a saddle, and 5 of those proved to be several hops in a row. As the potential relaxes them, without DFT, the hops that it followed to a saddle cross the crystal in all three directions at 0.62 eV. That figure doesn't count as a value. Every barrier, place, length and energy here, but the perfect crystal's, comes from structures that the learned potential relaxed and DFT didn't. In the supercell the potential has 0.56 eV for the saddle that limits its own easiest path, and on the same structures, with no atom moved, a second potential, PET-OMat, has 0.53 eV.", "The remaining notes are on the crystal's structure and ground state.", "In r²SCAN+rVV10, a gap as narrow as this crystal's is often half the real one, or less."]}, "run_times": {"this_calculation": ["The learned potential PET-MAD, relaxations and nudged elastic bands for an interstitial's hops (65 atoms, at least 10 paths, minima and saddles relaxed again with 257 atoms): 19 min on 16 vCPUs (Intel Xeon)."]}}